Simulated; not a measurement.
{"formula": "SmCrO4", "space_group": "I4_122", "property": "effective masses", "method": {"name": "r²SCAN+U without spin–orbit coupling or phonons, as the bare bands' conductivity masses, averaged over each edge's carriers at 300 K", "program": "Our DFT code and BoltzTraP2 26.3.1"}, "notes": ["A carrier's mass is the harmonic mean over directions.", "The distance to the next band is the least at one k-point, among the states within 0.1 eV of the edge.", "A density-of-states mass is that of one band with both spins which would hold as many carriers.", "Real 4f levels, which are left out, can lie within the gap, and then take the place of a band edge.", "The moments are held in their order, which a real crystal may have lost at 300 K. Another order, even of nearly the same energy, can halve or double a heavy mass.", "These masses can depend strongly on the U, and with the same U two codes differed by a quarter in one of our tests. Real carriers in such a crystal may hop as small polarons, which are left out.", "Coordinates of k are in the reciprocal axes of the conventional cell.", "The remaining notes are on the crystal's structure and ground state.", "Sm is calculated as trivalent, with its 4f electrons held in the core, so their moment and levels are left out. Its PAW file is pslibrary's, regenerated with an added f projector that was set by agreement with VASP.", "Sm's empty 4f level may really lie below the conduction band, and narrow the gap.", "r²SCAN+U can choose the wrong magnetic order, or give one to a crystal that really has none.", "With a U, an order of the d orbitals can distort a crystal far more than it really does."], "caution": "Some of these results are doubtful; see the notes after them.", "values": {"electron_mass_mₑ": 4.1, "electron_masses_by_direction_mₑ": {"in the ab plane": 7.9, "along c": 2.1}, "electron_density_of_states_mass_mₑ": 6.1, "effective_density_of_conduction_states_at_300_K_per_cm3": 3.8e+20, "conduction_bottom_at": "near k = (0.22, 0.22, 0)", "distance_to_the_next_conduction_band_of_its_spin_eV": 0.16, "distance_to_the_conduction_bottom_of_the_other_spin_eV": 0.64, "hole_mass_mₑ": 7.4, "hole_masses_by_direction_mₑ": {"in the ab plane": 16, "along c": 3.5}, "hole_density_of_states_mass_mₑ": 11, "effective_density_of_valence_states_at_300_K_per_cm3": 8.7e+20, "valence_top_at": "near k = (0.41, 0.41, 0.44)", "distance_to_the_next_valence_band_of_its_spin_eV": 0.0, "distance_to_the_valence_top_of_the_other_spin_eV": 2.15}, "structure": {"cell": {"a": 7.25, "c": 6.336}, "sites": [["Sm", "4a", 0, 0, 0], ["Cr", "4b", 0, 0, 0.5], ["O", "16g", 0.0052, 0.1799, 0.3291]], "relaxed_in": "r²SCAN+U (U = 1 eV on Cr)", "starting_structure": "a measured one from the Crystallography Open Database"}, "ground_state": {"method": "r²SCAN+U", "program": "our DFT code", "energy_above_hull_meV_per_atom": 0, "magnetic_order_without_4f_moments": "ferromagnetic"}, "notes_on_the_results": {"notes": ["HSE06 puts the conduction bottom at Γ, so the electrons' masses may differ from these.", "The gap of these bands, 0.40 eV, is well under HSE06's, 2.07, but HSE06 can overstate the gaps of such compounds, so either may be the nearer.", "The real crystal may be a metal, without these band edges.", "The remaining notes are on the crystal's structure and ground state.", "The crystal's structure is within 0.1 Å of space group I4_1/amd.", "The crystal's relaxation began in space group I4_1/amd with 12 atoms in the primitive cell, and didn't keep that symmetry.", "In our tests on oxides of tetravalent or pentavalent Cr, so narrow a gap in r²SCAN with a U was typically a quarter of HSE06's. So it may be several times too narrow, though the only one that we could set against measurement was too wide."], "on_the_method": {"known_error": "We have no test on magnets or on bands as narrow as its electrons' and holes', whose masses depend strongly on the functional and the U, and whose real carriers often hop as small polarons."}}, "run_times": {"this_property": ["Our DFT code, r²SCAN+U single point with band energies, 5 runs (12 atoms, 256 k-points, spin-polarised): from 15 s (bands at 40 k-points) to 37 s (bands at 320 k-points) on 16 vCPUs (AMD EPYC), summing to 2.2 min.", "Our DFT code, r²SCAN+U single point with band energies (12 atoms, 256 k-points, bands at 2 k-points, spin-polarised): 24 s on 4 vCPUs (AMD EPYC).", "BoltzTraP2, band interpolation and Boltzmann transport (12 atoms, 4 bands, 314 irreducible k-points): 4 s on 4 vCPUs (AMD EPYC).", "Together these used 37 vCPU-minutes."]}}